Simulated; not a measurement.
{"formula": "LaRh", "space_group": "Cmcm", "property": "relaxed structure and ground state", "method": {"name": "r²SCAN+rVV10", "program": "dft", "in_general": "The crystal is relaxed with density functional theory in a plane-wave PAW code, using r²SCAN+rVV10, with spin. That is r²SCAN, a meta-GGA functional, with the nonlocal rVV10 term for dispersion forces. DFT starts from a learned potential's guess (PET-MAD or PET-OMat) where that lies near the starting structure, and from the starting structure too where the guess goes far. A few collinear magnetic orders are tried wherever a moment survives, and the relaxation keeps the starting symmetry unless such an order lowers it. All this is at 0 K, for perfectly ordered crystals, without zero-point energy, spin–orbit coupling or a Hubbard U."}, "values": {"volume_Å3_per_atom": 23.19, "density_g_per_cm3": 8.66, "formation_energy_eV_per_atom": -0.745, "cohesive_energy_eV_per_atom": 5.77, "band_gap_eV": 0.0, "magnetic_order": "none"}, "structure": {"cell": {"a": 3.953, "b": 11.39, "c": 4.121}, "sites": [["La", "4c", 0, 0.1387, 0.25], ["Rh", "4c", 0, 0.4113, 0.25]], "relaxed_in": "r²SCAN+rVV10", "starting_structure": "a calculated one from the Materials Project", "before_relaxation": {"space_group": "Cmcm", "cell": {"a": 3.965, "b": 11.485, "c": 4.148}, "sites": [["La", "4c", 0, 0.1386, 0.25], ["Rh", "4c", 0, 0.4116, 0.25]]}}, "notes_on_the_results": {"notes": ["Relaxed LaRh: space group Cmcm, 4 atoms in the primitive cell, 23.19 Å³ per atom, 8.66 g/cm³", "Neighbours: La has 7 Rh (4 at 2.91, 1 at 3.10 and 2 at 3.26 Å) and 8 La (2 at 3.77, 4 at 3.82 and 2 at 3.95 Å). Rh has 2 Rh at 2.89 Å and 7 La (4 at 2.91, 1 at 3.10 and 2 at 3.26 Å).", "Formation energy: −0.745 eV per atom, from double hcp La (space group P6_3/mmc) and fcc Rh (space group Fm-3m).", "Cohesive energy: 5.77 eV per atom, from free atoms. The elements' own are La 4.23, Rh 5.82. The calculated values leave out spin–orbit coupling, which lowers the cohesive energy of this crystal by 0.13 eV per atom, to 5.64. That estimate has only the changes in the elements' own cohesive energies.", "Magnetism: no moments. No lower state came from starting with parallel spins.", "Band gap (r²SCAN+rVV10): none, so it is a metal. The density of states at the Fermi level, averaged over about 0.1 eV, is 0.36 per eV per atom."]}, "run_times": {"this_calculation": ["r²SCAN+rVV10 single point, 4 runs (4 atoms): from 5 s (120 k-points, spin-polarised) to 9 s (324 k-points, spin-polarised, light settings) on 4 vCPUs (AMD EPYC), summing to 26 s.", "r²SCAN+rVV10 relaxation (4 atoms, 400 k-points, 7 steps): 11 s on 4 vCPUs (AMD EPYC).", "r²SCAN+rVV10 relaxation (4 atoms, 2,304 k-points, 6 steps): 40 s on 16 vCPUs (Intel Xeon).", "r²SCAN+rVV10 single point with band energies (4 atoms, 480 k-points, bands at 358 k-points): 6 s on 16 vCPUs (AMD EPYC).", "Together these used 15 vCPU-minutes."]}}